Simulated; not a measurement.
{"formula": "S2O6I2F2", "space_group": "P2_12_12_1", "property": "refractive index and optical absorption", "method": {"name": "r²SCAN+rVV10 by independent particles, moved to HSE06's gap, without excitons, local fields, phonons or spin–orbit coupling", "program": "dft", "known_error": "In our tests on 54 crystals with direct gaps over 1.2 eV, it missed the refractive index measured below the gap by 3% on average, while Abbe numbers were about a quarter too high, and absorption near the edge was often only half the measured."}, "notes": ["Local fields would lower the index and the absorption most for light polarised perpendicular to its chains. If p, d or f levels of I form a band edge, spin–orbit coupling mixes them, which can brighten a weak or forbidden transition, though not one that parity forbids, and can shrink the spread between polarisations.", "The onsets share the error of HSE06's gap. In our tests on 150 semiconductors to which it gave 1 to 4 eV, HSE06 missed the measured gap by 0.3 eV on average, and was up to about 1 eV too narrow in ionic ones.", "Coordinates of k are in the reciprocal axes of the conventional cell.", "The remaining notes are on the crystal's structure and ground state.", "The gap in r²SCAN+rVV10 is typically 20 to 30% too narrow, by our tests.", "With spin–orbit coupling a gap in r²SCAN+rVV10 is usually too narrow, so it needn't be nearer the real one than the gap without."], "caution": "Some of these results are doubtful; see the notes after them.", "structure": {"cell": {"a": 5.308, "b": 11.76, "c": 13.518}, "sites": [["S", "4a", 0.0588, 0.1752, 0.1587], ["S", "4a", 0.1719, 0.6014, 0.9922], ["I", "4a", 0.0646, 0.0413, 0.8375], ["I", "4a", 0.2101, 0.1826, 0.6923], ["O", "4a", 0.0422, 0.2766, 0.2309], ["O", "4a", 0.0077, 0.6635, 0.0565], ["O", "4a", 0.0918, 0.5814, 0.3114], ["O", "4a", 0.0658, 0.408, 0.5205], ["O", "4a", 0.1547, 0.6332, 0.8863], ["O", "4a", 0.1837, 0.8378, 0.6328], ["F", "4a", 0.071, 0.4768, 0.9938], ["F", "4a", 0.0759, 0.7272, 0.434]], "relaxed_in": "r²SCAN+rVV10", "starting_structure": "a calculated one from the Materials Project"}, "values": {"refractive_index_at_long_wavelengths": 1.87, "electronic_permittivity": 3.48, "refractive_index_at_589_nm": 1.94, "refractive_index_at_589_nm_by_polarisation": {"along a": 1.92, "along b": 1.87, "along c": 2.02}, "birefringence_at_long_wavelengths": 0.122, "birefringence_at_589_nm": 0.144, "abbe_number": 16, "onset_of_direct_absorption_at_1_per_μm_eV": 3.23, "onset_above_band_gap_eV": 0.08, "onset_of_direct_absorption_at_10_per_μm_eV": 3.84, "direct_absorption_at_589_nm_per_μm": 0, "efficiency_of_an_ideal_solar_cell_0.5_μm_thick_by_direct_absorption_percent": 1.9}, "ground_state": {"method": "r²SCAN+rVV10", "program": "dft", "energy_above_hull_meV_per_atom": 0, "magnetic_order": "none"}, "notes_on_the_results": {"notes": ["Every transition is moved up by 0.83 eV, which makes the least direct gap 3.19 eV, as in HSE06. The band gap in HSE06 is 3.16 eV, and without phonons nothing is absorbed between the two.", "The transition across r²SCAN+rVV10's least direct gap, at a point near k = (0.25, 0, 0), is weak: its Kane energy 2|p|²/m is 0.01 eV, as a mean over polarisations (0.00 along a, 0.03 along b and 0.00 along c). That is summed over the 2 transitions within about 0.03 eV of the lowest. The first transition at that point whose mean Kane energy is 1 eV or more lies 1.32 eV higher.", "Some polarisation reaches 1 per μm at 3.20 eV, and at 3.29 eV all of them do, a spread of 0.10 eV. By axis, it is first reached at 3.25 eV along a, 3.20 eV along b and 3.29 eV along c. In between, the strongest absorption falls back to 1.5 per μm, at 3.29 eV.", "Up to 10 eV, the mean ε₂, smoothed by 0.1 eV, has 6 peaks, of which the lowest in energy and the most prominent are 1.2 at 3.9 eV, 5.0 at 4.6 eV, 5.0 at 5.0 eV and 2.2 at 6.7 eV.", "Sunlight (AM1.5G) offers 1.2 mA/cm² above the band gap of 3.16 eV, of which a film 500 nm thick on a mirror, with no reflection at its front, absorbs 0.7. With only the radiative loss of a perfect absorber with that gap, a film's efficiency would be 1.9%.", "Spin–orbit coupling, which is left out, narrows the least direct gap by 0.17 eV, and may move the onsets by as much.", "The remaining notes are on the crystal's structure and ground state.", "The ground state's band edges weren't searched for again with spin–orbit coupling, so its gap with that may be too wide."]}, "run_times": {"this_property": ["HSE06 single point with band energies (48 atoms, 8 k-points, bands at 7 k-points): 54 s on 32 vCPUs (AMD EPYC).", "r²SCAN+rVV10 single point with independent-particle optics (48 atoms, 20 k-points, 10-point k-mesh for the optics, 359 bands, k·p interpolation between the k-points): 78 s on 16 vCPUs (AMD EPYC).", "r²SCAN+rVV10 single point with independent-particle optics (48 atoms, 20 k-points, 1 k-point for the optics, 73 empty bands): 38 s on 16 vCPUs (AMD EPYC).", "Together these used 60 vCPU-minutes."]}}